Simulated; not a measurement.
{"formula": "TaTe4I", "space_group": "P-1", "property": "doping limits", "method": {"name": "r²SCAN+rVV10 supercells of the charged native defects, at one k-point, corrected for their size, and set against HSE06's band edges", "program": "VASP 6.6.1, with our DFT code for the band edges and the permittivity, and pydefect 0.10.1 for the correction", "known_error": "Where two crystals' limits differed by 0.75 eV or more, the one with the lower value had reached the higher measured carrier density in 26 of 26 p-type pairs, mostly against three oxides, and 36 of 47 n-type ones, and in wide gaps the limits can be too hopeful by 0.7 eV or more."}, "notes": ["A limit is the Fermi level at which the first of these native defects costs nothing, and says nothing of whether a dopant dissolves or is shallow. The growth may be as rich in I as the element is at 0 K, and isn't limited by the hot gas."], "caution": "The crystal's structure or ground state is in some doubt; see the notes after the results.", "values": {"host_band_gap_eV": 0.68, "p_type_limit_above_valence_band_eV": null, "n_type_limit_below_conduction_band_eV": -0.25, "growth_for_these_limits": "the best for each doping"}, "structure": {"cell": {"a": 6.729, "b": 7.918, "c": 8.568, "alpha": 112.53, "beta": 102.53, "gamma": 101.03}, "sites": [["Ta", "2i", 0.2495, 0.0013, 0.4989], ["Te", "2i", 0.0315, 0.8773, 0.7069], ["Te", "2i", 0.1198, 0.3288, 0.6704], ["Te", "2i", 0.3836, 0.8568, 0.1916], ["Te", "2i", 0.4614, 0.7483, 0.5751], ["I", "2i", 0.2489, 0.4004, 0.0728]], "relaxed_in": "r²SCAN+rVV10", "starting_structure": "a calculated one from the Materials Project"}, "ground_state": {"method": "r²SCAN+rVV10", "program": "our DFT code", "energy_above_hull_meV_per_atom": 0, "magnetic_order": "none"}, "notes_on_the_results": {"notes": ["The limits are from vacancies of Ta, Te and I; the vacancy of a whole Te₄I group; interstitial Ta, Te and I; the antisites Ta on Te, Ta on I, Te on Ta, Te on I, I on Ta and I on Te. Of the sites of Te, only three were calculated. Net charges are in brackets, with any spin. The elements' usual charges are no guide here, so each is taken with its electrons paired at growing charges of both signs, up to one that is too great for it, and beyond 4 only as far as its ions' full charges lead. Unpaired electrons are tried where one of those states has a level for them. A listed state needn't be the defect's stable one anywhere in the gap, and at a high charge may include carriers that the host traps beside it. A defect that rebuilds its bonds in a way that wasn't calculated may cost less, which would make a limit too hopeful. No group was calculated as an interstitial. The supercell has 48 atoms, and its images lie 11.3 Å apart. There, at one mean-value k-point, away from Γ, VASP relaxed 241 defect structures with PBEsol, and then, with r²SCAN+rVV10, each defect's best at each charge that it held. A relaxation stops, often at its first step in the second functional, once it is predicted to gain under 4 meV more in the first or 8 meV in the second, and that gain is counted. One that runs out of steps may have up to 50 meV left. The size correction (after Kumagai and Oba) uses a static permittivity of 10 to 39 by axis, from our DFT code's perturbation theory with r²SCAN. That functional gives this crystal a direct gap of only 0.50 eV, so the permittivity is a rough one, from a coarse k-mesh that avoids the points of high symmetry.", "Aligned by the mean electrostatic potential, HSE06's valence-band top lies 0.21 eV below r²SCAN+rVV10's, and its conduction-band bottom 0.03 eV above r²SCAN+rVV10's, whose gap is 0.44 eV with the supercell's settings. These values leave out spin–orbit coupling, which narrows the ground state's gap by 0.08 eV. The chemical potentials are bounded by the crystal's competing phases, calculated in our DFT code with r²SCAN+rVV10 at 0 K. Any lower form of its own formula is ignored.", "p-type limit: not settled, since the whole cell rearranged around one form of interstitial Te (6+), one form of Ta on I (6+) and Te on Ta (2+), which might pin first. The structures that did settle put it at −0.01 eV or more, counted from the valence-band top into the gap. Only with the Fermi level at that value would the I vacancy (+) and I on Te (+) cost nothing. This is with chemical potentials, counted from the elements at 0 K, of −1.50 eV for Ta, 0.00 eV for Te and −0.41 eV for I, in equilibrium with elemental Te.", "In that growth, with the Fermi level at the valence-band top, the formation energies, in the order in which the donors would pin it, are 0.01 eV for the I vacancy (+), 0.01 eV for I on Te (+), 0.14 eV for I on Te (3+), 0.10 eV for interstitial Te (2+), 0.21 eV for interstitial Te (4+), 0.27 eV for interstitial Te (3+, spin 1/2), 0.63 eV for interstitial Te (6+), 0.53 eV for interstitial I (3+), 0.89 eV for Ta on I (5+, spin 1/2), 0.76 eV for Ta on I (4+), 0.56 eV for the Te vacancy (2+), 0.99 eV for Te on Ta (3+), 1.08 eV for Ta on I (3+, spin 1/2), 1.90 eV for interstitial Ta (5+), 0.86 eV for interstitial I (2+, spin 1/2), 1.92 eV for interstitial Ta (4+, spin 1/2), 0.50 eV for interstitial Te (+, spin 1/2), 1.52 eV for Ta on Te (3+), 3.17 eV for Ta on I (6+), 1.62 eV for the Ta vacancy (3+), 1.90 eV for interstitial Ta (3+, spin 1), 1.29 eV for Ta on Te (2+, spin 1/2), 0.69 eV for interstitial I (+), 2.89 eV for I on Ta (4+), 2.51 eV for I on Ta (3+, spin 1/2), 1.75 eV for the Ta vacancy (2+, spin 1/2), 1.97 eV for interstitial Ta (2+, spin 1/2), 0.99 eV for the Te vacancy (+, spin 1/2), 2.62 eV for Ta on I (2+), 1.37 eV for Ta on Te (+), 2.80 eV for I on Ta (2+, spin 1), 1.66 eV for Te on Ta (+), 1.69 eV for the Ta vacancy (+), 2.21 eV for interstitial Ta (+) and 2.99 eV for I on Ta (+, spin 1/2). Where a defect costs more at a greater charge, by these energies it never takes that charge with the Fermi level in the gap. For the Te₄I vacancy (+) and a lower form of I on Ta (2+, spin 1) there is only a rough estimate from PBEsol, by which each would pin the Fermi level later. Around the I vacancy (+), its 2 nearest Te (at first 3.16 to 3.23 Å away) move about 0.25 Å outwards.", "n-type limit: −0.25 eV, counted from the conduction-band bottom into the gap, and so inside the band. Only with the Fermi level there would the Te vacancy (4−) cost nothing. By HSE06's edges that is too near the edge to tell whether n-type doping is hindered. This is in the growth that favours n-type doping most, with chemical potentials, counted from the elements at 0 K, of −1.49 eV for Ta, 0.00 eV for Te and −0.42 eV for I, in equilibrium with elemental Te and solid TaTe₄ from the Materials Project.", "In that growth, with the Fermi level at the conduction-band bottom, the formation energies, in the order in which the acceptors would pin it, are 1.00 eV for the Te vacancy (4−), 0.62 eV for the Te vacancy (2−), 0.67 eV for interstitial Te (2−), 0.38 eV for Te on I (−), 1.93 eV for I on Te (5−), 0.48 eV for I on Te (−), 3.52 eV for I on Te (7−), 1.54 eV for I on Te (3−), 1.08 eV for I on Te (2−, spin 1/2), 2.73 eV for the Ta vacancy (5−), 2.21 eV for interstitial Te (4−), 2.27 eV for the Ta vacancy (4−, spin 1/2), 1.91 eV for the Ta vacancy (3−), 0.73 eV for the Te vacancy (−, spin 1/2), 0.81 eV for the I vacancy (−), 2.76 eV for Te on Ta (3−), 1.87 eV for the Ta vacancy (2−, spin 1/2), 2.81 eV for Ta on Te (3−), 3.12 eV for I on Ta (3−, spin 1/2), 2.20 eV for Te on Ta (2−, spin 1/2), 1.19 eV for interstitial I (−), 4.87 eV for I on Ta (4−), 1.58 eV for the Ta vacancy (−), 4.43 eV for I on Ta (2−), 2.27 eV for Te on Ta (−, spin 1), 2.44 eV for Ta on Te (−), 2.57 eV for interstitial Ta (−), 3.05 eV for the Te₄I vacancy (−) and 3.50 eV for I on Ta (−, spin 1/2). Where a defect costs more at a greater charge, by these energies it never takes that charge with the Fermi level in the gap. For the Te₄I vacancy (3−) and Ta on I (2−) there is only a rough estimate from PBEsol, by which each would pin the Fermi level later. Around the Te vacancy (4−), one Te atom nearby moves 2.4 Å, into the empty site (so that the vacancy is then on that atom's site), and then has 2 Ta at 2.74 Å.", "The Te vacancy (4+), the Te vacancy (3+), the I vacancy (3+), the I vacancy (2+), the Te₄I vacancy (3+) and Te on I (+) are left out, since each doesn't hold that charge here, and takes electrons from the valence band or from distant atoms. The Te vacancy (6−), the Te vacancy (5−), the I vacancy (3−), the I vacancy (2−), the Te₄I vacancy (5−), interstitial Ta (3−), interstitial Ta (2−), interstitial I (3−), interstitial I (2−), Ta on Te (2−), Ta on I (4−), Ta on I (3−), Te on I (3−), Te on I (2−), I on Ta (6−), I on Ta (5−), I on Te (4−) and I on Te (6−) are left out, since each doesn't hold that charge here, and gives electrons to the conduction band or to distant atoms. Whether a defect holds a charge was tested only in PBEsol or r²SCAN, so a state that is left out might be held with the Fermi level between r²SCAN's band edge and HSE06's. One of the runs for the Ta vacancy (+) gave no usable energy, so a cheaper form may have been missed. A hole or an electron in a wide orbital that is made of a band's own states is taken to move with that band's edge from r²SCAN to HSE06. The formation energies above include that change, which is 0.21 eV for the Ta vacancy (2+, spin 1/2), 0.21 eV for the Te vacancy (+, spin 1/2), 0.21 eV for interstitial Te (+, spin 1/2), 0.41 eV for Ta on I (6+), 0.03 eV for Ta on I (3+, spin 1/2), 0.41 eV for I on Ta (4+), 0.07 eV for the I vacancy (−), 0.07 eV for interstitial Ta (−), 0.07 eV for Ta on Te (−), 0.07 eV for Ta on Te (3−), 0.03 eV for I on Ta (−, spin 1/2), 0.03 eV for I on Ta (3−, spin 1/2), 0.07 eV for I on Te (3−) and 0.13 eV for I on Te (7−).", "The remaining notes are on the crystal's structure and ground state.", "In r²SCAN+rVV10, a gap as narrow as this crystal's is often half the real one, or less."]}, "run_times": {"this_property": ["Our DFT code, r²SCAN single point (12 atoms, 36 k-points): 15 s on 4 vCPUs (AMD EPYC).", "Our DFT code, r²SCAN single point (12 atoms, 120 k-points): 14 s on 16 vCPUs (AMD EPYC).", "Our DFT code, r²SCAN single point with band energies, 3 runs (12 atoms, 72 k-points): from 12 s (bands at 30 k-points) to 35 s (bands at 204 k-points) on 16 vCPUs (AMD EPYC), summing to 64 s.", "Our DFT code, HSE06 single point with band energies (12 atoms, 48 k-points, bands at 5 k-points): 3.3 min on 32 vCPUs (AMD EPYC).", "Our DFT code, HSE06 single point (12 atoms, 48 k-points): 2.1 min on 32 vCPUs (AMD EPYC).", "Our DFT code, r²SCAN single point with band energies (12 atoms, 60 k-points, bands at 4 k-points): 28 s on 4 vCPUs (AMD EPYC).", "Our DFT code, r²SCAN DFPT permittivity and Born charges with their ground state (12 atoms, 36 k-points): 7.5 min on 16 vCPUs (AMD EPYC).", "Our DFT code, r²SCAN DFPT Γ-point phonons with their ground state (12 atoms, 36 k-points): 67 s on 16 vCPUs (AMD EPYC).", "pydefect, finite-size charge corrections, 315 runs: 2 to 4 s each on 4 vCPUs, summing to 15 min.", "Its runs, timed or not, include those on the perfect crystal, and any on an element, but not those behind its hull of competing phases."]}}